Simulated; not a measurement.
{"material": "amorphous SiO₂/largely crystalline HfO₂ with an oxide layer of 50% Dy and 50% Nd", "family": "dipole layers between amorphous silica and largely crystalline hafnia", "design": {"dopant": "Dy", "codopant": "Nd", "share": 50}, "added_cations_1e14_per_cm2": {"Dy": 3.63, "Nd": 3.63}, "method": "Learned potentials made this structure. NEP89 quenched the two films, and PET-MAD relaxed them, and then, with every mass set to 25 u, melted the middle of the stack at 5000 K, held it at 3200 K for 4.5 ps, cooled it to 1400 K in 9 ps and then to 100 K, and relaxed it. r²SCAN in our DFT code at 500 eV (PAW, Γ point, dipole correction) then relaxed it for up to 12 steps, towards 0.12 eV/Å. Atoms tagged 0 stayed where the potentials put them, and those tagged 2 moved as one body. The undoped stacks' and crystalline oxides' values were calculated beforehand in our DFT code, with the same PAW files. A threshold shift is the vacuum step of a blank, which is the same stack with a layer of HfO₂, less this stack's. The learned potential is poor for open 4f shells, so it melted Y in place of Dy, and only the DFT relaxation tells the two apart. There Dy is trivalent, with its 4f electrons held in the core, so their levels are left out of the gap. The learned potential is poor for open 4f shells, so it melted La in place of Nd, and only the DFT relaxation tells the two apart. There Nd is trivalent, with its 4f electrons held in the core, so their levels are left out of the gap.", "check_against_measurements": "This method missed its check: for six elements, differences between mean shifts were 0.32 V off, where 0.25 was allowed and predicting no change gives 0.44. That supports a large change's direction, and not its size. The other quantities are unchecked. Measured with Dy alone, in other stacks: about −0.25 V from a 1 nm cap, of which an unknown share reached the interface (Van Elshocht et al., Journal of Vacuum Science and Technology B 27, 209, 2009). No measured shift was compared for Nd.", "limits": "There is no silicon channel, gate metal or fixed charge, and the layer was put at the interface by hand. The potentials have no explicit long-range electrostatics. PET-MAD's energies favour large dipoles more than r²SCAN's do, so it probably exaggerates differences between layers. The slab's free faces can set its gap. The melt's height is fixed by an assumed volume for each oxide, which the added thickness mostly repeats.", "note": "This is one small glass. Its step scatters from glass to glass by 0.6 to 1.2 V, depending on the layer, so only the mean of many is a prediction. A state's shares are as our DFT code divides it among the atoms, and another division would give other shares.", "caution": "Some of these results are doubtful; see the notes after them.", "zero_of_the_shifts": "The blank only adds HfO₂ to HfO₂, which should shift nothing, yet its vacuum step lies 0.26 ± 0.05 V from that of the stack with no layer, for an unknown cause. So the zero of these shifts is unsure by about that much, and those from the blank were mostly more negative than the measured ones.", "threshold_shift_of_all_cells_V": {"mean": -0.592, "standard_error": 0.069, "cells": 128, "mean_from_the_stack_with_no_layer": -0.327}, "r2SCAN": {"vacuum_step_hafnia_less_silica_eV": -0.928, "slab_gap_eV": 4.185, "highest_filled_state_shares": {"O": 0.95, "Si": 0.0, "Hf": 0.04, "Dy": 0.0, "Nd": 0.0}, "lowest_empty_state_shares": {"O": 0.55, "Si": 0.27, "Hf": 0.07, "Dy": 0.04, "Nd": 0.07}, "threshold_shift_V": -0.441, "largest_force_left_eV_per_angstrom": 0.112, "dopants": {"Dy": {"effective_coordination_number": 5.21, "oxygen_bond_angstrom": 2.26, "share_of_its_oxygens_on_Si": 0.57, "share_of_its_oxygens_on_Hf": 0.62}, "Nd": {"effective_coordination_number": 6.2, "oxygen_bond_angstrom": 2.456, "share_of_its_oxygens_on_Si": 0.23, "share_of_its_oxygens_on_Hf": 0.81}}, "Si_O_Si_bridges": 39, "oxygens_on_one_Si": 18, "O_O_bonds": 0}, "structure_from_the_learned_potentials": {"cell_angstrom": [10.5, 10.5, 29.0], "elements": "O O Si O O O O Si Si O O Si O O O Si O O Si Si Si O O Si O O O Si O O Si Si O O O O O Si Si O O O Si Si O O Si O O Si O O O O O O O O O Si O Si Si O O O O Si Si O O Si Hf O O O Hf Hf O O O Hf O Hf O Hf Hf O O Hf Hf O O O O Hf O O O O Hf Hf O Hf Hf O O O O O O O O O Hf Hf Hf Hf O O O O O Hf O O Hf O O O O Hf O O O Hf Hf O O O Hf O O O Dy Dy O O O Nd Dy O O Nd Dy O O O O O O O Nd Nd", "tags": "10001011101011000110110111110011001110110101000100010101111001010000100011221212111121222222212221121212211211221112122212211111111212221122122111111111111111111111", "positions_angstrom": [[9.549, 1.824, 11.268], [0.514, 7.755, 7.976], [7.578, 5.099, 6.014], [5.448, 2.96, 7.369], [8.588, 10.12, 10.366], [6.96, 9.418, 5.797], [10.079, 9.268, 13.518], [3.602, 4.766, 13.467], [2.681, 0.455, 9.514], [1.35, 4.02, 5.43], [3.193, 3.204, 13.566], [0.034, 3.964, 6.414], [1.085, 0.705, 10.102], [0.601, 10.003, 16.521], [3.249, 5.728, 5.66], [6.077, 6.374, 8.268], [7.47, 6.648, 5.441], [9.692, 6.208, 9.531], [9.916, 0.65, 10.147], [3.808, 7.034, 6.424], [8.077, 2.651, 11.163], [8.304, 6.101, 11.844], [5.039, 7.69, 5.596], [0.709, 1.124, 16.809], [2.637, 5.483, 12.294], [7.429, 9.937, 13.465], [6.994, 1.659, 10.451], [9.154, 5.319, 10.763], [6.71, 7.757, 7.701], [0.316, 5.029, 7.606], [7.1, 0.156, 9.739], [6.039, 9.234, 13.957], [4.504, 6.445, 7.798], [2.979, 3.756, 7.501], [7.533, 3.087, 12.614], [3.507, 0.027, 10.846], [0.089, 4.826, 11.586], [4.164, 3.02, 8.326], [0.307, 7.811, 13.779], [4.995, 9.915, 12.841], [4.05, 3.232, 5.178], [1.701, 6.124, 9.894], [5.555, 2.891, 5.762], [8.857, 10.056, 14.278], [9.461, 0.794, 8.608], [3.743, 1.508, 8.734], [9.966, 0.881, 7.079], [5.984, 9.705, 10.4], [0.534, 10.145, 6.766], [2.902, 4.169, 5.91], [2.411, 9.718, 8.506], [6.212, 6.235, 9.825], [6.595, 4.036, 5.25], [5.084, 4.822, 12.768], [0.008, 2.388, 6.802], [1.136, 3.968, 17.255], [4.142, 7.911, 11.196], [8.456, 3.939, 10.26], [0.769, 7.306, 12.272], [0.559, 6.25, 8.617], [9.084, 4.483, 5.849], [4.635, 9.397, 11.268], [1.488, 8.949, 7.42], [4.358, 3.856, 9.679], [8.576, 0.774, 6.269], [6.12, 1.372, 5.587], [6.996, 5.216, 7.55], [7.029, 0.372, 6.523], [1.267, 5.971, 11.531], [2.605, 8.134, 6.534], [6.599, 0.377, 8.148], [6.583, 7.89, 6.077], [3.236, 10.468, 19.302], [2.28, 8.805, 20.062], [6.378, 5.458, 23.814], [1.459, 0.21, 22.008], [1.711, 3.291, 19.062], [2.57, 8.957, 22.29], [5.395, 5.572, 19.132], [9.236, 3.708, 21.81], [6.61, 1.618, 15.117], [2.628, 3.52, 15.899], [6.244, 7.806, 17.875], [9.102, 3.697, 19.668], [3.936, 1.96, 23.779], [9.404, 8.89, 17.323], [10.483, 0.206, 23.396], [3.989, 0.211, 21.814], [9.184, 1.96, 23.77], [2.573, 1.96, 22.299], [7.82, 5.457, 22.287], [9.183, 5.462, 23.766], [6.379, 8.953, 23.815], [2.964, 1.931, 20.148], [1.127, 1.958, 23.822], [5.234, 0.204, 23.399], [3.986, 3.707, 21.815], [1.723, 1.348, 18.057], [7.997, 10.325, 18.022], [6.705, 3.705, 22.008], [3.991, 6.964, 19.499], [5.233, 7.205, 23.393], [6.436, 2.447, 17.45], [5.234, 3.706, 23.4], [7.822, 1.957, 22.292], [7.912, 5.29, 20.109], [2.614, 5.649, 20.121], [1.456, 3.708, 22.009], [3.494, 3.515, 17.942], [7.879, 9.184, 20.255], [9.233, 7.206, 21.803], [6.706, 0.206, 22.005], [0.256, 4.766, 19.542], [9.802, 6.756, 14.515], [5.255, 0.942, 16.573], [10.481, 3.708, 23.398], [2.095, 8.531, 16.56], [2.57, 5.459, 22.293], [1.125, 5.46, 23.816], [9.237, 0.211, 21.808], [1.097, 4.424, 14.767], [3.984, 7.205, 21.809], [6.378, 1.954, 23.819], [6.408, 9.425, 19.013], [9.703, 1.611, 17.249], [3.406, 7.228, 17.513], [9.229, 0.477, 19.691], [5.178, 0.638, 18.724], [7.827, 2.02, 20.127], [8.505, 4.187, 17.724], [4.69, 8.876, 19.829], [10.481, 7.207, 23.39], [10.327, 9.466, 19.07], [1.452, 7.208, 21.998], [3.936, 8.956, 23.765], [7.82, 8.956, 22.285], [8.107, 2.457, 16.292], [5.45, 9.631, 15.45], [6.704, 7.207, 21.997], [1.128, 8.954, 23.815], [7.23, 5.915, 18.186], [9.185, 8.958, 23.76], [3.934, 5.46, 23.77], [10.478, 2.125, 19.801], [5.124, 7.101, 16.019], [10.253, 5.367, 16.265], [6.696, 5.702, 16.23], [8.912, 3.862, 15.058], [0.622, 7.45, 17.287], [7.444, 5.582, 13.756], [10.494, 2.84, 13.825], [1.682, 8.042, 14.681], [1.252, 1.899, 15.478], [5.35, 2.091, 13.27], [4.393, 5.769, 10.671], [3.366, 9.962, 17.327], [3.703, 5.294, 15.022], [8.538, 9.199, 15.605], [4.019, 1.997, 15.601], [8.836, 7.089, 18.034], [6.052, 7.615, 14.02], [9.23, 1.119, 14.556], [5.184, 3.12, 19.5], [0.348, 7.134, 19.795]]}, "structure_after_r2SCAN": {"cell_angstrom": [10.5, 10.5, 29.0], "elements": "O O Si O O O O Si Si O O Si O O O Si O O Si Si Si O O Si O O O Si O O Si Si O O O O O Si Si O O O Si Si O O Si O O Si O O O O O O O O O Si O Si Si O O O O Si Si O O Si Hf O O O Hf Hf O O O Hf O Hf O Hf Hf O O Hf Hf O O O O Hf O O O O Hf Hf O Hf Hf O O O O O O O O O Hf Hf Hf Hf O O O O O Hf O O Hf O O O O Hf O O O Hf Hf O O O Hf O O O Dy Dy O O O Nd Dy O O Nd Dy O O O O O O O Nd Nd", "tags": "10001011101011000110110111110011001110110101000100010101111001010000100011221212111121222222212221121212211211221112122212211111111212221122122111111111111111111111", "positions_angstrom": [[9.414, 1.834, 11.205], [0.514, 7.755, 7.976], [7.578, 5.099, 6.014], [5.448, 2.96, 7.369], [8.542, 10.088, 10.333], [6.96, 9.418, 5.797], [9.948, 9.176, 13.163], [3.473, 4.613, 13.224], [2.634, 0.486, 9.491], [1.35, 4.02, 5.43], [3.046, 3.065, 13.129], [0.034, 3.964, 6.414], [1.034, 0.706, 10.108], [0.339, 9.775, 16.11], [3.249, 5.728, 5.66], [6.077, 6.374, 8.268], [7.47, 6.648, 5.441], [9.667, 6.195, 9.468], [9.86, 0.632, 10.142], [3.808, 7.034, 6.424], [7.918, 2.643, 11.013], [8.3, 6.004, 11.723], [5.039, 7.69, 5.596], [0.452, 0.899, 16.385], [2.54, 5.469, 12.164], [7.281, 9.764, 13.053], [6.863, 1.577, 10.395], [9.099, 5.233, 10.627], [6.71, 7.757, 7.701], [0.316, 5.029, 7.606], [7.046, 0.073, 9.719], [5.954, 9.078, 13.709], [4.504, 6.445, 7.798], [2.979, 3.756, 7.501], [7.263, 3.113, 12.39], [3.469, 0.103, 10.824], [0.043, 4.651, 11.378], [4.164, 3.02, 8.326], [0.132, 7.708, 13.483], [4.835, 9.819, 12.715], [4.05, 3.232, 5.178], [1.71, 6.041, 9.802], [5.555, 2.891, 5.762], [8.685, 9.93, 13.882], [9.461, 0.794, 8.608], [3.743, 1.508, 8.734], [9.966, 0.881, 7.079], [5.892, 9.63, 10.311], [0.534, 10.145, 6.766], [2.902, 4.169, 5.91], [2.411, 9.718, 8.506], [6.165, 6.228, 9.823], [6.595, 4.036, 5.25], [4.96, 4.778, 12.57], [0.008, 2.388, 6.802], [0.882, 3.691, 16.857], [3.93, 7.929, 10.955], [8.37, 3.878, 10.068], [0.571, 7.183, 11.991], [0.559, 6.25, 8.617], [9.084, 4.483, 5.849], [4.513, 9.364, 11.143], [1.488, 8.949, 7.42], [4.372, 3.818, 9.686], [8.576, 0.774, 6.269], [6.12, 1.372, 5.587], [6.996, 5.216, 7.55], [7.029, 0.372, 6.523], [1.171, 5.84, 11.389], [2.605, 8.134, 6.534], [6.599, 0.377, 8.148], [6.583, 7.89, 6.077], [3.007, 10.25, 18.848], [2.01, 8.539, 19.524], [6.072, 5.179, 23.273], [1.153, -0.069, 21.467], [1.45, 3.102, 18.664], [2.264, 8.678, 21.749], [5.11, 5.291, 18.634], [8.93, 3.43, 21.268], [6.359, 1.44, 14.669], [2.416, 3.276, 15.545], [6.042, 7.516, 17.404], [8.834, 3.438, 19.153], [3.629, 1.681, 23.237], [9.164, 8.592, 16.857], [10.177, -0.072, 22.854], [3.683, -0.068, 21.273], [8.878, 1.681, 23.228], [2.267, 1.681, 21.758], [7.514, 5.179, 21.745], [8.876, 5.184, 23.224], [6.073, 8.674, 23.273], [2.721, 1.698, 19.666], [0.82, 1.679, 23.281], [4.928, -0.074, 22.858], [3.68, 3.428, 21.274], [1.474, 1.105, 17.628], [7.754, 10.076, 17.509], [6.399, 3.427, 21.466], [3.735, 6.694, 19.013], [4.927, 6.926, 22.851], [6.198, 2.27, 17.008], [4.928, 3.427, 22.859], [7.515, 1.678, 21.751], [7.586, 4.981, 19.601], [2.317, 5.362, 19.579], [1.15, 3.429, 21.468], [3.255, 3.245, 17.501], [7.555, 8.913, 19.719], [8.927, 6.928, 21.262], [6.4, -0.072, 21.464], [-0.065, 4.577, 19.047], [9.662, 6.692, 14.296], [5.013, 0.778, 16.148], [10.175, 3.429, 22.856], [1.883, 8.35, 16.18], [2.264, 5.181, 21.751], [0.819, 5.182, 23.275], [8.931, -0.067, 21.266], [0.934, 4.274, 14.416], [3.678, 6.926, 21.267], [6.072, 1.675, 23.277], [6.137, 9.194, 18.46], [9.446, 1.396, 16.837], [3.192, 7.024, 17.064], [8.962, 0.247, 19.153], [4.928, 0.46, 18.301], [7.539, 1.756, 19.594], [8.266, 3.956, 17.226], [4.438, 8.618, 19.296], [10.175, 6.928, 22.848], [10.006, 9.167, 18.632], [1.146, 6.929, 21.456], [3.63, 8.677, 23.224], [7.514, 8.678, 21.743], [7.874, 2.266, 15.827], [5.398, 9.421, 15.218], [6.398, 6.928, 21.456], [0.821, 8.676, 23.273], [6.967, 5.644, 17.709], [8.879, 8.68, 23.219], [3.628, 5.182, 23.229], [10.227, 1.901, 19.339], [4.88, 6.868, 15.586], [10.034, 5.176, 15.94], [6.429, 5.425, 15.767], [8.729, 3.721, 14.653], [0.439, 7.228, 16.914], [7.204, 5.351, 13.47], [10.322, 2.717, 13.458], [1.561, 7.923, 14.298], [1.013, 1.687, 15.066], [5.101, 1.93, 12.859], [4.262, 5.796, 10.54], [3.169, 9.778, 16.865], [3.524, 5.046, 14.792], [8.311, 9.041, 15.169], [3.771, 1.755, 15.112], [8.635, 6.754, 17.527], [5.905, 7.46, 13.667], [8.997, 0.998, 14.171], [4.929, 2.868, 19.033], [0.101, 6.906, 19.301]]}, "notes_on_the_results": {"known_limit": "Where our DFT code holds a lanthanide's 4f shell in the core, it uses pslibrary's PAW files with an added f projector. That projector was set by agreement with VASP, so a repeat in VASP isn't wholly independent. "}, "run_times": ["melt and quench of 2 cells with the learned potential PET-MAD, 64 runs (164 atoms): 3,372 to 6,911 s each on 4 vCPUs (AMD EPYC).", "r²SCAN relaxation in our DFT code, 128 runs (164 atoms): 130 to 1,704 s each on 16 vCPUs (AMD EPYC, Intel Xeon).", "HSE06 single point in our DFT code, 4 runs (164 atoms): 450 to 790 s each on 16 vCPUs (AMD EPYC)."]}